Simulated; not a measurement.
{"conductor": "CuAl2 (θ phase)", "boundary": "(101)[010] symmetric tilt boundary", "disorientation_deg": 77, "guest": "Sn in place of Cu", "series": ["The resistance that guests add to the (101)[010] symmetric tilt boundary of CuAl2 (θ phase)", "The resistance that Sn adds to conductors' grain boundaries"], "method": "Landauer transmission at zero bias between two semi-infinite perfect crystals, from plane-wave PAW DFT in our DFT code, in r²SCAN, PBEsol and LAK (the meta-GGA of Lebeda, Aschebrock and Kümmel), all on one structure. The junction's potential comes from a slab of 81 atoms, with about 15 Å or more of each crystal, k-points that span 38 Å or more, a Gaussian smearing of 0.1 eV and no search for lower electronic states. Each crystal's potential comes from a bulk run of its own. The plane waves fade out smoothly around 450 eV in r²SCAN, 360 eV in PBEsol and 570 eV in LAK. The conductance per area, G, is averaged over the electrons' energies at 300 K, with the atoms at rest, and is summed over 1,602 inequivalent k-points in r²SCAN, which the program refined. With G₁ and G₂ the perfect crystals' ballistic conductances, the specific resistance is 1/G − (1/G₁ + 1/G₂)/2, a formula that takes the arriving electrons' directions to be randomised. 1 fΩ m² is 10⁻¹⁵ Ω m². Those sizes and methods are of the cell with 4.34 guests per nm². The clean boundary has the same cutoffs, in its own repeat.", "structure_found_by": "The clean boundary is flat, ordered and at 0 K. 2,770 trials on interatomic potentials, ranked by the learned potential PET-MAD, proposed its forms, at the crystal's own composition. r²SCAN relaxed the best in a periodic bicrystal, whose boundaries are about 13 Å apart, and this is the lowest that ended soundly, or the simplest that ties with it. It was then set between two perfect crystals at r²SCAN's lattice, which were held at the offset of that bicrystal's grains, and r²SCAN relaxed the 21 Å between them again, in a slab with about 7 Å or more of each. At 1.08 guests per nm², a learned potential proposed the guest's sites, r²SCAN relaxed 3 of them, and the lowest sound one was taken. Each denser cell starts from that site in a smaller repeat, with no new search, so it needn't be the lowest form at its coverage, and whether it would form wasn't calculated. Every cell was relaxed as a bicrystal with guests at one of its two boundaries, whose grains could part and slide, and then between perfect crystals as the clean one was. The guests are an ordered array, and not a random one. The dilute guest had no moment over 0.1 μB, so no cell has spin.", "tests": "On 15 ordered grain boundaries in 11 conductors, 25 Å of each crystal in the slab changed the resistance by at most 0.5%. Relaxing a region about 10 Å thicker around each of those boundaries changed its resistance by at most 2%. As a second code, SIESTA with TBtrans repeated 200 of our smaller ordered boundaries in PBEsol, on the same structures and by the same formula. Of those, 95 had a guest, and 183 were drawn at random. It gave no result on 2 more. Our DFT code's whole resistance differed from SIESTA's by a median 1.3%, and by at most 20%. In seven null tests, in which the guest was the host's own atom in a shaken supercell, the resistance came within 1.5% of the clean boundary's, and our margin for a real change is twice that. Without the refined run, what the guests add in the main method moved by a median 0.2% of the clean boundary's resistance, and by at most 3%, in 51 cells of 19 cases. A null test at copper's coherent twin was then 3.6% off, so without that run the margin is 7% at a boundary that reflects under a tenth.", "lab_check": "We found no usable measurement of what a known amount of an impurity adds to a boundary's resistance. On elemental metals' clean boundaries this method missed its lab check, as in earlier studies, since real polycrystals resisted up to several times as much.", "the_dilute_site": {"about": "In r²SCAN, PBEsol and RPBE, on r²SCAN's structures, scaled to each method's lattice, at a fixed length and at 0 K. A negative energy favours the boundary over the guest's lowest such site in the bulk. In 20 tests, twice the area moved such an energy by about 0.04 eV on average (3 to 6% of the mean size), and by 0.2 eV at most. The lab check above isn't of these energies.", "sort": "in place of Cu", "distance_from_the_boundary's_plane_A": 0.04, "segregation_energy_eV": {"r²SCAN": -0.45, "PBEsol": -0.27, "RPBE": -0.35}}, "by_coverage": [{"guests_per_nm2": 1.08, "guests'_spacing_along_their_rows_and_between_those_A": [9.8, 9.5], "doubts": ["Some of these results are doubtful; see the notes after them."], "results": {"r²SCAN": {"specific_resistance_fOhm_m2": 0.787, "conductance_per_fOhm_m2": 0.5521, "perfect_crystal's_ballistic_conductance_per_fOhm_m2": 0.977, "percent_of_channels_reflected": 43.5, "program's_estimate_of_the_k_sum's_error_in_the_conductance_percent": 0.7}, "PBEsol": {"specific_resistance_fOhm_m2": 0.73, "conductance_per_fOhm_m2": 0.5816, "perfect_crystal's_ballistic_conductance_per_fOhm_m2": 1.01, "percent_of_channels_reflected": 42.5, "program's_estimate_of_the_k_sum's_error_in_the_conductance_percent": 0.6}, "LAK": {"specific_resistance_fOhm_m2": 0.805, "conductance_per_fOhm_m2": 0.5406, "perfect_crystal's_ballistic_conductance_per_fOhm_m2": 0.958, "percent_of_channels_reflected": 43.5, "program's_estimate_of_the_k_sum's_error_in_the_conductance_percent": 0.8}}, "clean_boundary's_specific_resistance_fOhm_m2": {"r²SCAN": 0.669, "PBEsol": 0.637, "LAK": 0.677}, "added_resistance_fOhm_m2": {"r²SCAN": 0.119, "PBEsol": 0.093, "LAK": 0.128}, "added_as_percent_of_the_clean": {"r²SCAN": 18, "PBEsol": 15, "LAK": 19}, "agreement": "All 3 methods with a value have it raise the resistance, by 15% to 19%.", "in_r²SCAN": {"guest's_neighbours_within_1.25_times_its_shortest_bonds_A": {"Cu": [2.59, 2.64], "Al": [2.69, 2.76, 2.87, 2.9, 2.92, 2.94, 2.96, 2.96]}, "widening_over_the_clean_boundary_A": 0.21, "grains'_slide_from_the_start_A": 0.04, "largest_change_in_a_distance_under_3.5_A_from_the_start_A": 0.2, "guest's_Bader_charge_e": -1.01}, "notes_on_the_results": {"doubts": ["In r²SCAN and PBEsol and LAK this cell or the clean one lacks the second, refined self-consistent run, so their difference is less sure."]}}, {"guests_per_nm2": 4.34, "guests'_spacing_along_their_rows_and_between_those_A": [4.9, 4.7], "doubts": ["Some of these results are doubtful; see the notes after them."], "results": {"r²SCAN": {"specific_resistance_fOhm_m2": 1.01, "conductance_per_fOhm_m2": 0.4929, "perfect_crystal's_ballistic_conductance_per_fOhm_m2": 0.977, "percent_of_channels_reflected": 49.6, "program's_estimate_of_the_k_sum's_error_in_the_conductance_percent": 0.7}, "PBEsol": {"specific_resistance_fOhm_m2": 0.891, "conductance_per_fOhm_m2": 0.5323, "perfect_crystal's_ballistic_conductance_per_fOhm_m2": 1.01, "percent_of_channels_reflected": 47.4, "program's_estimate_of_the_k_sum's_error_in_the_conductance_percent": 0.7}, "LAK": {"specific_resistance_fOhm_m2": 1.05, "conductance_per_fOhm_m2": 0.4762, "perfect_crystal's_ballistic_conductance_per_fOhm_m2": 0.957, "percent_of_channels_reflected": 50.2, "program's_estimate_of_the_k_sum's_error_in_the_conductance_percent": 0.7}}, "clean_boundary's_specific_resistance_fOhm_m2": {"r²SCAN": 0.669, "PBEsol": 0.637, "LAK": 0.677}, "added_resistance_fOhm_m2": {"r²SCAN": 0.337, "PBEsol": 0.253, "LAK": 0.378}, "added_as_percent_of_the_clean": {"r²SCAN": 50, "PBEsol": 40, "LAK": 56}, "agreement": "All 3 methods with a value have it raise the resistance, by 40% to 56%.", "in_r²SCAN": {"guest's_neighbours_within_1.25_times_its_shortest_bonds_A": {"Cu": [2.65, 2.87], "Al": [2.75, 2.89, 2.89, 2.95, 3.0, 3.03, 3.16, 3.21]}, "widening_over_the_clean_boundary_A": 0.9, "grains'_slide_from_the_start_A": 0.2, "largest_change_in_a_distance_under_3.5_A_from_the_start_A": 0.75, "guest's_Bader_charge_e": -0.71}, "notes_on_the_results": {"doubts": ["From its start at the searched site the grains slid by 0.2 Å, and neighbours' distances changed by up to 0.8 Å. So the boundary has changed its form, and the added resistance includes that.", "In r²SCAN and PBEsol and LAK this cell or the clean one lacks the second, refined self-consistent run, so their difference is less sure."]}}], "the_boundary": {"about": "In r²SCAN, for the clean boundary in the periodic bicrystal. A bond joins unlike atoms within 3.2 Å. An atom is disturbed if its neighbours lie, as a root mean square, over a tenth of the shortest bond from their places in either grain. So small an energy is sensitive to the k-points. ", "lattice_constants_A": [6.001, 6.001, 4.8], "energy_J_m2": 0.232, "excess_volume_A3_per_A2": 0.16, "repeat's_area_A2": 23.1, "the_boundary's_plane_is": "a mirror", "disturbed_atoms_per_nm2": 13.0, "net_bonds_missing_per_nm2": 0.0, "shortest_distances_A": {"bicrystal": {"Al–Al": 2.66, "Al–Cu": 2.4, "Cu–Cu": 2.41}, "bulk": {"Al–Al": 2.7, "Al–Cu": 2.56, "Cu–Cu": 2.4}}}, "structure_at_4.34_guests_per_nm2": {"guest's_place_among_the_atoms_between_counted_from_0": 15, "repeat_in_the_plane_A": [[3.0007, 3.8423, 0.0], [-3.0007, 3.8423, 0.0]], "lower_crystal": {"fills_the_heights_below_A": 2.907, "vectors_A": [[3.0007, 3.8423, 0.0], [-3.0007, 3.8423, 0.0], [0.0, 2.9978, 3.7484]], "atoms_A": [["Cu", -6.03, 4.598, 7.593], ["Cu", -6.03, 6.097, 9.467], ["Al", -2.074, 3.102, 7.252], ["Al", -6.986, 3.75, 9.807], ["Al", -5.074, 2.251, 7.933], ["Al", -3.985, 4.601, 9.127]]}, "atoms_between_A": [["Al", 0.93, 3.94, 3.499], ["Cu", -0.027, 1.598, 3.846], ["Al", -2.069, 3.099, 4.19], ["Al", -0.979, 5.441, 5.378], ["Cu", -0.018, 3.095, 5.723], ["Al", 2.024, 4.589, 6.059], ["Al", -2.074, 3.098, 7.232], ["Cu", -0.026, 4.599, 7.593], ["Al", 0.936, 2.255, 7.918], ["Al", 2.019, 4.612, 9.129], ["Cu", -0.034, 6.12, 9.47], ["Al", -1.085, 3.769, 9.764], ["Al", 0.863, 2.273, 10.812], ["Cu", 2.889, 3.755, 11.472], ["Al", 0.675, 4.998, 11.573], ["Sn", 0.13, 1.582, 13.522], ["Al", -0.137, 6.337, 13.756], ["Al", -0.626, 3.9, 14.792], ["Al", 1.257, 5.382, 15.901], ["Cu", -2.814, 3.857, 15.927], ["Al", 1.177, 2.34, 16.463], ["Al", -0.8, 3.823, 17.632], ["Cu", 0.197, 6.173, 17.969], ["Al", 2.262, 4.646, 18.333], ["Al", 1.157, 2.302, 19.483], ["Cu", 0.19, 4.642, 19.837], ["Al", -1.858, 3.142, 20.183], ["Al", 2.232, 4.627, 21.374], ["Cu", 0.186, 3.133, 21.696], ["Al", -0.771, 5.484, 22.049], ["Al", -1.862, 3.145, 23.243], ["Cu", 0.178, 1.646, 23.58], ["Al", 1.133, 3.991, 23.925]], "upper_crystal": {"fills_the_heights_above_A": 24.521, "vectors_A": [[-3.0007, -3.8423, 0.0], [3.0007, -3.8423, 0.0], [0.0, -2.9978, 3.7484]], "atoms_A": [["Cu", -2.827, 2.305, 17.961], ["Cu", -2.827, 0.806, 19.836], ["Al", -6.784, 3.801, 17.621], ["Al", -1.872, 3.153, 20.176], ["Al", -3.783, 4.652, 18.302], ["Al", -4.872, 2.302, 19.495]]}}, "run_times": ["r²SCAN relaxation between two leads, in our DFT code (57 atoms): 10 s on one H200.", "r²SCAN relaxation of a bicrystal and its third vector, in our DFT code (168 atoms): 445 s on 32 vCPUs (Intel Xeon).", "r²SCAN relaxation of a bicrystal and its third vector, in our DFT code (168 atoms): 11 s on one H200.", "r²SCAN relaxation between two leads, in our DFT code (228 atoms): 19 s on one H100.", "r²SCAN transmission in our DFT code, 2 runs (81 to 324 atoms): 71 to 354 s each on one H100.", "PBEsol transmission in our DFT code, 2 runs (81 to 324 atoms): 59 to 278 s each on one H100.", "LAK transmission in our DFT code, 2 runs (81 to 324 atoms): 91 to 493 s each on one H100.", "r²SCAN transmission in our DFT code (81 atoms): 820 s on 32 vCPUs (Intel Xeon).", "PBEsol transmission in our DFT code (81 atoms): 2,052 s on 32 vCPUs (Intel Xeon).", "LAK transmission in our DFT code (81 atoms): 1,171 s on 32 vCPUs (AMD EPYC).", "r²SCAN relaxation of a bicrystal and its third vector, in our DFT code, 2 runs (42 atoms): 17 to 53 s each on 16 vCPUs (AMD EPYC, Intel Xeon).", "r²SCAN relaxation between two leads, in our DFT code (57 atoms): 64 s on 32 vCPUs (AMD EPYC)."]}